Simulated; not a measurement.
{"formula": "Na5CuO4", "space_group": "P4/nmm", "property": "relaxed structure and formation energy", "method": {"name": "r²SCAN", "program": "dft", "known_error": "On oxides and halides in our tests, it missed measured formation enthalpies by 0.07 eV per atom and volumes by 1% on average. Its competing phases and elements may have used any of our builds. Put on one zero, their energies agreed within 0.13 meV per atom in nine of ten, but about one magnetic run in fifty ended in another state."}, "notes": ["A learned potential took the relaxation's first steps, and DFT finished it. No distortion of lower symmetry was looked for, except any that an order of spins or orbitals brings, so the crystal may be unstable against one.", "The hull is built from a list of measured and predicted phases of these elements, in the same method. Most of those were relaxed by a learned potential and then loosely by DFT, which in a few left the potential's cell as it was.", "In our tests the cohesive energies of 22 transition metals missed by 0.4 eV per atom on average, and a compound carries its elements' errors in proportion.", "A label such as Na1 counts that element's sites, in the structure's order.", "The formation energy is relative to bcc Na, fcc Cu and O₂ molecules.", "In our tests on oxides and fluorides of Cu or Ag that is beyond divalent, the gap in r²SCAN was typically 45 to 65% narrower than HSE06's, which may itself be too wide."], "structure": {"origin_choice": 2, "cell": {"a": 7.962, "c": 3.805}, "sites": [["Na", "2a", 0.75, 0.25, 0], ["Na", "8j", 0.065, 0.065, 0.2587], ["Cu", "2c", 0.25, 0.25, 0.763], ["O", "8i", 0.25, 0.0176, 0.7627]], "relaxed_in": "r²SCAN", "before_relaxation": {"source": "a calculated one from the Alexandria database", "space_group": "P4/nmm", "origin_choice": 2, "cell": {"a": 8.096, "c": 3.884}, "sites": [["Na", "2a", 0.75, 0.25, 0], ["Na", "8j", 0.0662, 0.0662, 0.259], ["Cu", "2c", 0.25, 0.25, 0.7652], ["O", "8i", 0.25, 0.0174, 0.7636]]}}, "values": {"formation_energy_eV_per_atom": -1.271, "energy_above_hull_meV_per_atom": 50, "cohesive_energy_eV_per_atom": 3.33, "band_gap_eV": 0.86, "gap_is_direct": true, "least_direct_gap_eV": 0.86, "density_g_per_cm3": 3.34, "volume_Å3_per_atom": 12.06, "magnetic_order": "none", "dimensions_of_bonding": 3, "is_polar": false, "nearest_neighbours_Å": {"Cu–O": 1.85, "Na–O": 2.31, "Na–Na": 2.35}, "neighbours": {"Na1": "4 O at 2.31 Å [NaO₄, with angles of 99 and 134°]", "Na2": "4 Na (1 at 2.35, 1 at 2.45 and 2 at 2.95 Å), 6 O (2 at 2.42, 2 at 2.45 and 2 at 2.59 Å) and 2 Cu at 2.81 and 2.83 Å [distorted NaO₆ trigonal prism]", "Cu": "4 O at 1.85 Å and 8 Na (4 at 2.81 and 4 at 2.83 Å)", "O": "1 Cu at 1.85 Å and 7 Na at 2.31 to 2.59 Å"}, "shortest_distances_of_other_pairs_Å": {"Cu–Cu": 3.8}, "lowest_mixture_of_other_formulas": [{"formula": "Na3CuO3", "space_group": "Cmce", "share_of_atoms": 0.7, "formation_energy_eV_per_atom": -1.306, "structure_is_from": "the Materials Project"}, {"formula": "Na2O", "space_group": "Fm-3m", "share_of_atoms": 0.3, "formation_energy_eV_per_atom": -1.356, "structure_is_from": "the Materials Project"}], "energy_above_that_mixture_meV_per_atom": 50}, "notes_on_the_results": {"notes": ["Through its 4 O, Na1 shares edges with 8 Na, and corners with 8 Na (Na–O–Na 117°) and 4 Cu. Through its 6 O, Na2 shares faces with 2 Na, edges with 6 Na and 3 Cu, and corners with 16 Na (Na–O–Na 117 to 162°). Through its 4 O, Cu shares edges with 12 Na, and corners with 4 Na.", "Learned potentials relaxed some other structures of this formula and put them higher, and DFT didn't calculate them, so one may still be lower. The nearest are in space groups Pbca and Pmmn, and are estimated to lie about 50 and 55 meV per atom higher.", "The relaxed crystal is itself among the listed phases, one from Alexandria.", "No moments survive from a start with parallel spins.", "The band gap is direct, at Γ."]}, "run_times": {"relaxation_and_ground_state": ["The learned potential PET-MAD, first guess at the structure, which DFT may not use (20 atoms): 9 s on 4 vCPUs (AMD EPYC).", "r²SCAN single point, 3 runs (20 atoms): from 15 s (32 k-points, spin-polarised) to 19 s (192 k-points) on 4 vCPUs (Intel Xeon), summing to 49 s.", "r²SCAN relaxation (20 atoms, 72 k-points, 4 steps): 8 s on 16 vCPUs (Intel Xeon).", "r²SCAN single point with band energies (20 atoms, 90 k-points, bands at 72 k-points): 10 s on 16 vCPUs (Intel Xeon).", "r²SCAN single point with band energies (20 atoms, 90 k-points, bands at 3 k-points): 10 s on 4 vCPUs (Intel Xeon).", "Together these used 9.3 vCPU-minutes."]}}